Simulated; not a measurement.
{"material": "amorphous SiO₂/largely crystalline HfO₂ with an oxide layer of 75% Ba and 25% Y", "family": "dipole layers between amorphous silica and largely crystalline hafnia", "design": {"dopant": "Ba", "codopant": "Y", "share": 25}, "added_cations_1e14_per_cm2": {"Ba": 5.44, "Y": 1.81}, "method": "Learned potentials made this structure. NEP89 quenched the two films, and PET-MAD relaxed them, and then, with every mass set to 25 u, melted the middle of the stack at 5000 K, held it at 3200 K for 4.5 ps, cooled it to 1400 K in 9 ps and then to 100 K, and relaxed it. r²SCAN at 500 eV (PAW, Γ point, dipole correction) then relaxed it for up to 12 steps, towards 0.12 eV/Å. Atoms tagged 0 stayed where the potentials put them, and those tagged 2 moved as one body. The undoped stacks' and crystalline oxides' values were calculated beforehand in the DFT code, with the same PAW files. A threshold shift is the vacuum step of a blank, which is the same stack with a layer of HfO₂, less this stack's.", "check_against_measurements": "This method missed its check: for six elements, differences between mean shifts were 0.32 V off, where 0.25 was allowed and predicting no change gives 0.44. That supports a large change's direction, and not its size. The other quantities are unchecked. No measured shift was compared for Ba. Measured with Y alone, in other stacks: −0.14 V for 0.1 nm of its oxide, and −0.22 V for 0.7 nm (Zheng et al., IEEE Transactions on Electron Devices, 2022).", "limits": "There is no silicon channel, gate metal or fixed charge, and the layer was put at the interface by hand. The potentials have no explicit long-range electrostatics. PET-MAD's energies favour large dipoles more than r²SCAN's do, so it probably exaggerates differences between layers. The slab's free faces can set its gap. The melt's height is fixed by an assumed volume for each oxide, which the added thickness mostly repeats.", "note": "This is one small glass. Its step scatters from glass to glass by 0.6 to 1.2 V, depending on the layer, so only the mean of many is a prediction. A state's shares are as the DFT code divides it among the atoms, and another division would give other shares.", "zero_of_the_shifts": "The blank only adds HfO₂ to HfO₂, which should shift nothing, yet its vacuum step lies 0.26 ± 0.05 V from that of the stack with no layer, for an unknown cause. So the zero of these shifts is unsure by about that much, and those from the blank were mostly more negative than the measured ones.", "threshold_shift_of_all_cells_V": {"mean": -1.22, "standard_error": 0.086, "cells": 128, "mean_from_the_stack_with_no_layer": -0.955}, "r2SCAN": {"vacuum_step_hafnia_less_silica_eV": -0.204, "slab_gap_eV": 3.809, "highest_filled_state_shares": {"Si": 0.0, "O": 0.92, "Hf": 0.02, "Ba": 0.04, "Y": 0.01}, "lowest_empty_state_shares": {"Si": 0.25, "O": 0.67, "Hf": 0.01, "Ba": 0.08, "Y": 0.0}, "threshold_shift_V": -1.628, "largest_force_left_eV_per_angstrom": 0.111, "dopants": {"Ba": {"effective_coordination_number": 5.71, "oxygen_bond_angstrom": 2.72, "share_of_its_oxygens_on_Si": 0.5, "share_of_its_oxygens_on_Hf": 0.62}, "Y": {"effective_coordination_number": 6.19, "oxygen_bond_angstrom": 2.341, "share_of_its_oxygens_on_Si": 0.31, "share_of_its_oxygens_on_Hf": 0.77}}, "Si_O_Si_bridges": 42, "oxygens_on_one_Si": 12, "O_O_bonds": 0}, "structure_from_the_learned_potentials": {"cell_angstrom": [10.5, 10.5, 30.0], "elements": "Si O O O O Si O Si O O O O O O O O Si O O O O Si Si O Si Si Si Si O O O O O O O O O Si O O O Si Si O O O Si O Si Si Si Si O O Si O O O O O O O Si Si O O Si Si O Si O O Hf O O O Hf O O Hf O Hf Hf Hf O O O Hf Hf Hf O O O O O O O O O O O Hf O Hf Hf O O O Hf Hf O Hf O Hf O O O O O Hf Hf O O O O O Hf O O O O Hf Hf O Hf O O O O O O O Hf Hf Ba O Ba O O O Ba Y Y O Ba O Ba Ba O O O", "tags": "11111001100110100000000001110111011111111100100110011011011010110000000121211111112121121212121212212222112111111121222221222111221221112222122211111111111111111", "positions_angstrom": [[1.823, 9.559, 11.491], [5.94, 4.006, 11.515], [0.828, 0.576, 14.191], [2.396, 8.005, 11.439], [4.252, 0.42, 10.469], [8.188, 0.898, 7.011], [1.486, 5.811, 5.362], [3.689, 1.346, 11.666], [10.497, 7.014, 11.702], [5.612, 6.841, 7.358], [10.018, 4.666, 8.621], [8.324, 3.276, 10.457], [9.629, 2.437, 14.939], [2.063, 1.444, 7.982], [8.674, 8.377, 13.187], [3.98, 1.221, 6.033], [5.26, 0.381, 6.604], [0.76, 6.857, 7.677], [5.217, 0.581, 8.204], [10.128, 4.132, 6.115], [8.543, 2.496, 7.337], [6.962, 6.324, 8.157], [1.515, 7.2, 6.271], [6.756, 0.891, 6.199], [4.861, 9.972, 9.312], [1.524, 6.587, 11.327], [9.758, 2.578, 10.834], [2.172, 0.431, 17.932], [9.312, 0.175, 6.036], [2.712, 2.618, 11.34], [7.997, 5.608, 11.79], [2.061, 5.308, 12.233], [3.102, 7.544, 6.485], [0.357, 9.5, 12.118], [4.826, 1.946, 12.612], [2.812, 0.082, 12.418], [6.26, 9.364, 9.973], [0.083, 1.909, 13.758], [1.733, 10.29, 10.057], [10.331, 1.581, 9.64], [6.686, 5.436, 9.512], [5.769, 3.289, 12.989], [1.259, 4.335, 6.075], [4.125, 8.691, 8.619], [1.643, 5.948, 9.855], [7.865, 5.227, 7.291], [2.407, 1.551, 6.351], [7.059, 5.832, 14.814], [5.464, 5.651, 14.937], [0.943, 5.465, 8.498], [9.067, 4.085, 7.37], [7.779, 9.146, 9.337], [4.95, 4.297, 14.039], [0.387, 9.993, 7.901], [9.633, 8.434, 11.929], [7.113, 2.832, 13.656], [1.448, 0.438, 5.656], [8.807, 8.942, 10.58], [1.215, 3.123, 13.459], [7.754, 7.709, 8.59], [0.374, 3.751, 11.052], [8.077, 10.421, 8.356], [7.311, 4.575, 10.804], [1.678, 3.715, 12.018], [0.643, 8.482, 5.718], [5.111, 9.277, 6.279], [0.287, 9.986, 6.278], [4.492, 8.036, 7.163], [2.027, 2.975, 5.618], [0.948, 0.635, 8.902], [1.867, 4.512, 7.578], [9.757, 1.812, 12.291], [8.412, 9.655, 23.1], [4.314, 7.952, 18.95], [4.532, 9.648, 24.586], [6.151, 0.43, 19.418], [10.17, 0.572, 20.509], [5.046, 5.51, 16.502], [6.276, 8.76, 16.959], [0.925, 5.546, 17.888], [9.055, 8.391, 18.351], [2.3, 8.043, 19.591], [0.578, 0.894, 24.197], [7.487, 9.667, 18.201], [7.297, 0.906, 22.817], [8.802, 6.095, 20.895], [4.6, 0.683, 15.051], [5.829, 0.901, 24.21], [2.799, 0.082, 14.726], [3.17, 6.139, 23.106], [0.416, 2.457, 20.715], [1.723, 9.641, 24.624], [5.879, 5.73, 20.073], [4.532, 6.143, 24.588], [3.363, 6.341, 20.926], [1.724, 6.139, 24.624], [5.58, 2.83, 20.175], [6.977, 6.155, 24.638], [1.727, 2.64, 24.624], [0.553, 7.039, 19.391], [4.582, 4.399, 22.622], [0.58, 7.892, 24.201], [4.578, 0.896, 22.625], [0.579, 4.392, 24.2], [1.818, 2.916, 19.315], [0.819, 1.053, 18.611], [4.535, 2.651, 24.579], [8.782, 0.902, 19.062], [5.352, 7.588, 20.531], [9.44, 7.971, 20.294], [0.94, 4.683, 19.804], [4.502, 0.934, 20.456], [2.233, 0.988, 16.439], [9.648, 4.226, 20.538], [9.825, 0.906, 22.613], [3.221, 2.619, 20.997], [9.829, 7.9, 22.617], [4.582, 7.891, 22.628], [9.782, 9.655, 24.571], [5.829, 4.401, 24.212], [8.415, 6.155, 23.106], [7.103, 2.337, 17.32], [7.3, 7.903, 22.82], [6.978, 2.652, 24.632], [6.975, 9.653, 24.629], [8.717, 9.728, 21.063], [4.377, 4.498, 20.438], [2.403, 6.79, 17.646], [2.051, 0.891, 22.809], [9.783, 6.15, 24.579], [8.366, 2.692, 21.056], [8.413, 2.656, 23.101], [3.168, 9.642, 23.107], [8.696, 10.495, 16.638], [7.293, 2.294, 19.301], [0.715, 9.336, 20.397], [9.827, 4.403, 22.616], [2.056, 7.89, 22.816], [7.3, 4.408, 22.822], [2.052, 4.391, 22.811], [7.055, 8.221, 19.802], [9.785, 2.651, 24.573], [5.831, 7.899, 24.215], [3.168, 2.643, 23.102], [6.364, 7.417, 12.47], [3.57, 9.631, 20.892], [4.529, 2.86, 16.66], [2.652, 8.795, 15.31], [3.39, 4.131, 18.788], [10.041, 6.06, 16.61], [7.476, 6.082, 17.712], [9.546, 2.058, 17.148], [4.169, 7.76, 16.622], [2.222, 9.353, 18.033], [7.149, 0.505, 14.706], [3.33, 1.246, 18.767], [10.498, 8.64, 16.143], [9.172, 4.955, 14.039], [0.986, 3.495, 17.506], [8.768, 3.814, 18.754], [4.756, 7.014, 14.43]]}, "structure_after_r2SCAN": {"cell_angstrom": [10.5, 10.5, 30.0], "elements": "Si O O O O Si O Si O O O O O O O O Si O O O O Si Si O Si Si Si Si O O O O O O O O O Si O O O Si Si O O O Si O Si Si Si Si O O Si O O O O O O O Si Si O O Si Si O Si O O Hf O O O Hf O O Hf O Hf Hf Hf O O O Hf Hf Hf O O O O O O O O O O O Hf O Hf Hf O O O Hf Hf O Hf O Hf O O O O O Hf Hf O O O O O Hf O O O O Hf Hf O Hf O O O O O O O Hf Hf Ba O Ba O O O Ba Y Y O Ba O Ba Ba O O O", "tags": "11111001100110100000000001110111011111111100100110011011011010110000000121211111112121121212121212212222112111111121222221222111221221112222122211111111111111111", "positions_angstrom": [[1.774, 9.459, 11.45], [5.829, 3.888, 11.363], [0.596, 0.545, 13.872], [2.36, 7.92, 11.391], [4.174, 0.38, 10.446], [8.188, 0.898, 7.011], [1.486, 5.811, 5.362], [3.607, 1.238, 11.699], [10.444, 6.898, 11.584], [5.612, 6.841, 7.358], [10.018, 4.666, 8.621], [8.257, 3.308, 10.29], [9.313, 2.232, 14.845], [2.063, 1.444, 7.982], [8.686, 8.167, 13.187], [3.98, 1.221, 6.033], [5.26, 0.381, 6.604], [0.76, 6.857, 7.677], [5.217, 0.581, 8.204], [10.128, 4.132, 6.115], [8.543, 2.496, 7.337], [6.962, 6.324, 8.157], [1.515, 7.2, 6.271], [6.756, 0.891, 6.199], [4.861, 9.972, 9.312], [1.495, 6.501, 11.31], [9.667, 2.597, 10.718], [1.587, 0.19, 17.815], [9.312, 0.175, 6.036], [2.598, 2.51, 11.506], [7.844, 5.544, 11.774], [1.992, 5.23, 12.236], [3.102, 7.544, 6.485], [0.311, 9.364, 12.052], [4.832, 1.795, 12.553], [2.769, -0.064, 12.399], [6.254, 9.379, 9.968], [-0.211, 1.871, 13.632], [1.691, 10.271, 10.056], [10.298, 1.583, 9.566], [6.612, 5.439, 9.471], [5.635, 3.238, 12.861], [1.259, 4.335, 6.075], [4.125, 8.691, 8.619], [1.691, 5.885, 9.836], [7.865, 5.227, 7.291], [2.407, 1.551, 6.351], [6.706, 5.787, 14.691], [5.111, 5.541, 14.752], [0.943, 5.465, 8.498], [9.067, 4.085, 7.37], [7.769, 9.143, 9.343], [4.685, 4.19, 13.825], [0.387, 9.993, 7.901], [9.594, 8.297, 11.899], [6.979, 2.887, 13.583], [1.448, 0.438, 5.656], [8.753, 8.906, 10.601], [0.887, 3.15, 13.456], [7.754, 7.709, 8.59], [0.331, 3.71, 10.976], [8.077, 10.421, 8.356], [7.201, 4.537, 10.738], [1.538, 3.658, 12.056], [0.643, 8.482, 5.718], [5.111, 9.277, 6.279], [0.287, 9.986, 6.278], [4.492, 8.036, 7.163], [2.027, 2.975, 5.618], [0.948, 0.635, 8.902], [1.867, 4.512, 7.578], [9.517, 1.841, 12.152], [7.798, 9.411, 22.918], [3.769, 7.743, 18.796], [3.917, 9.404, 24.404], [5.606, 0.18, 19.3], [9.57, 0.328, 20.367], [4.637, 5.354, 16.299], [5.759, 8.618, 16.789], [0.481, 5.315, 17.764], [8.535, 8.143, 18.197], [1.78, 7.859, 19.504], [-0.037, 0.65, 24.015], [6.988, 9.442, 18.059], [6.683, 0.662, 22.635], [8.229, 5.86, 20.693], [4.064, 0.773, 15.016], [5.215, 0.657, 24.029], [2.366, -0.041, 14.66], [2.555, 5.896, 22.924], [-0.223, 2.232, 20.588], [1.108, 9.398, 24.443], [5.305, 5.484, 19.904], [3.918, 5.899, 24.406], [2.785, 6.121, 20.748], [1.11, 5.895, 24.443], [4.931, 2.615, 19.801], [6.363, 5.911, 24.457], [1.113, 2.396, 24.442], [0.075, 6.82, 19.239], [3.968, 4.155, 22.441], [-0.034, 7.648, 24.02], [3.964, 0.652, 22.443], [-0.035, 4.148, 24.018], [1.209, 2.687, 19.228], [0.262, 0.807, 18.547], [3.92, 2.407, 24.398], [8.212, 0.672, 18.887], [4.815, 7.347, 20.361], [8.93, 7.719, 20.136], [0.3, 4.442, 19.664], [3.936, 0.704, 20.264], [1.516, 0.722, 16.315], [9.011, 3.976, 20.362], [9.21, 0.662, 22.431], [2.643, 2.384, 20.82], [9.215, 7.656, 22.436], [3.968, 7.647, 22.446], [9.168, 9.411, 24.389], [5.214, 4.158, 24.031], [7.801, 5.911, 22.924], [6.542, 2.041, 17.078], [6.686, 7.659, 22.638], [6.363, 2.409, 24.451], [6.36, 9.409, 24.448], [8.12, 9.47, 20.866], [3.789, 4.283, 20.276], [1.9, 6.557, 17.363], [1.437, 0.648, 22.627], [9.169, 5.906, 24.397], [7.698, 2.458, 20.866], [7.799, 2.412, 22.92], [2.554, 9.398, 22.926], [8.26, 10.256, 16.491], [6.711, 2.055, 19.069], [0.152, 9.11, 20.291], [9.212, 4.159, 22.435], [1.441, 7.646, 22.634], [6.685, 4.164, 22.64], [1.437, 4.147, 22.629], [6.493, 7.953, 19.584], [9.171, 2.407, 24.391], [5.216, 7.655, 24.033], [2.553, 2.399, 22.92], [6.279, 7.407, 12.539], [2.961, 9.406, 20.705], [3.916, 2.813, 16.597], [2.283, 8.635, 15.146], [2.709, 4.01, 18.663], [9.568, 5.811, 16.514], [7.007, 5.885, 17.583], [9.108, 1.818, 17.026], [3.694, 7.548, 16.463], [1.642, 9.115, 17.91], [6.625, 0.589, 14.762], [2.774, 1.017, 18.584], [10.043, 8.384, 15.994], [8.88, 4.803, 14.061], [0.458, 3.237, 17.383], [8.174, 3.555, 18.553], [4.397, 6.886, 14.226]]}, "run_times": ["melt and quench of 2 cells with the learned potential PET-MAD, 64 runs (161 atoms): 1,936 to 6,638 s each on 4 vCPUs (AMD EPYC, Intel Xeon).", "r²SCAN relaxation, 128 runs (161 atoms): 107 to 960 s each on 16 vCPUs (AMD EPYC, Intel Xeon).", "HSE06 single point, 4 runs (161 atoms): 423 to 945 s each on 16 vCPUs (AMD EPYC, Intel Xeon)."]}